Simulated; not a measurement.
{"material": "In₀.₀₆₂₅Al₀.₅₆₂₅Ga₀.₃₇₅As/Si₀.₀₉₃₇₅Ge₀.₉₀₆₂₅ on Ge(110)", "family": "junctions between semiconductors of different families", "design": {"substrate": "Ge", "face": "110", "first": "In0.0625Al0.5625Ga0.375As", "second": "Si0.09375Ge0.90625"}, "junction": "In₀.₀₆₂₅Al₀.₅₆₂₅Ga₀.₃₇₅As/Si₀.₀₉₃₇₅Ge₀.₉₀₆₂₅ on Ge(110)", "substrate": "Ge", "face": "110", "method": "VASP. Each layer is strained to the substrate's lattice and relaxed in r²SCAN+rVV10. Its band edges are HSE06's, plus the shift that spin–orbit coupling gives the valence edge in r²SCAN. A superlattice of the two, relaxed in r²SCAN, lines them up. An alloy's conduction edge is the centre of its lowest unfolded valley. Its valence edge comes from the centre of its cell's three top levels, split again by the standard three-band formula, with its parents' calculated splitting under this strain and the cell's own strength of spin–orbit coupling.", "check_against_measurements": {"summary": "Against 14 measured junctions between families, the barrier for holes missed by 0.38 eV on average and by up to 0.75. Ten have germanium or its tin alloy as one side, six of them from one laboratory, and all ten steps came out too large in size. Only two join a III–V to a II–VI, and both came out about 0.2 eV too small. The other two, with silicon and copper chloride, came out 0.6 eV too small, and silicon-rich layers were left out of these rules after that was seen. Ten were measured on (001), where the offset depends on the interface's make-up, and all were calculated on (110). Barriers for electrons missed by 0.34 on average, their changes were no better than predicting none, and the gaps weren't scored.", "properties": {"barrier for holes": {"bar": "missed, with values 0.38 eV off on average against a bar of 0.34, though its error in a change is 0.17 where predicting no change has 0.49", "least_change_taken_as_resolved": "0.65 eV"}}, "failed": {"barrier for electrons": "an error in a change of 0.34 eV, against a bar of 0.17 and 0.33 for predicting no change"}}, "limits": "The atoms are at rest and the interfaces abrupt. Each layer is taken as coherent and uniform, whether or not it could be grown so. This method's gaps are mostly too small, by up to about 0.3 eV in cubic III–V compounds, 0.5 in cubic II–VI ones and 0.9 in ZnO, so it can close a narrow gap that is really open. Real interfaces between families mix and dope each other, which is left out. Against the centre of the top levels in cells of 256 atoms, in r²SCAN without spin–orbit coupling, an alloy's valence edge was mostly within 0.04 eV, but up to 0.12 too low in alloys of very unlike anions, whose highest, partly localised level lay up to 0.18 above it. The small cell also mixes the valleys, so the conduction edge can lie 0.3 eV above the cell's lowest level, and is then uncertain by about 0.1.", "definition": "A barrier is the step in energy that a carrier meets in passing from the first layer into the second, as the mean of the superlattice's two interfaces. For electrons it is the second layer's conduction edge less the first's, and for holes the first layer's valence edge less the second's.", "barriers_eV": {"HSE06": {"electrons": -0.233, "holes": -0.912}, "HSE06 with spin–orbit coupling": {"electrons": -0.233, "holes": -0.895}}, "alignment_as_calculated": "of type I, with both carriers in the second layer, though its smaller barrier is near enough to zero for the method's error to change the type", "first_layer": {"material": "In0.0625Al0.5625Ga0.375As", "cell": "one special quasirandom structure of 32 atoms", "unstrained_a_by_Vegards_law_A": 5.686, "mean_strain_in_plane_percent": -0.63, "strain_along_growth_axis_percent": 0.4, "mean_tensile_stress_in_plane_GPa": -1.0, "mean_bond_lengths_A": {"Al–As": 2.445, "Ga–As": 2.45, "In–As": 2.581}, "band_gap_eV": {"HSE06": 1.97, "HSE06 with spin–orbit coupling": 1.878}, "HSE06_valleys_above_conduction_edge_eV": {"X": [0.06, 0.07, 0.0], "Δ": [0.14, 0.14, 0.09], "Γ": [0.1], "L": [0.35, 0.36, 0.27, 0.27]}, "splitting_of_top_two_valence_bands_from_its_parents_under_this_strain_eV": 0.05, "small_cells_own_highest_level_above_the_valence_edge_eV": -0.004, "structure_before_relaxing": {"cell_A": [[7.99, 0.0, 0.0], [0.0, 11.3, 0.0], [0.0, 0.0, 8.072]], "symbols": ["Al", "As", "In", "As", "Ga", "As", "Al", "As", "Ga", "As", "Ga", "As", "Ga", "As", "Al", "As", "Al", "As", "Al", "As", "Al", "As", "Al", "As", "Al", "As", "Ga", "As", "Ga", "As", "Al", "As"], "positions_A": [[0.0, 0.0, 1.009], [0.0, 1.412, 3.027], [1.998, 2.825, 3.027], [1.998, 4.238, 1.009], [0.0, 0.0, 5.045], [0.0, 1.412, 7.063], [1.998, 2.825, 7.063], [1.998, 4.238, 5.045], [0.0, 5.65, 1.009], [0.0, 7.062, 3.027], [1.998, 8.475, 3.027], [1.998, 9.888, 1.009], [0.0, 5.65, 5.045], [0.0, 7.062, 7.063], [1.998, 8.475, 7.063], [1.998, 9.888, 5.045], [3.995, 0.0, 1.009], [3.995, 1.412, 3.027], [5.993, 2.825, 3.027], [5.993, 4.238, 1.009], [3.995, 0.0, 5.045], [3.995, 1.412, 7.063], [5.993, 2.825, 7.063], [5.993, 4.238, 5.045], [3.995, 5.65, 1.009], [3.995, 7.062, 3.027], [5.993, 8.475, 3.027], [5.993, 9.888, 1.009], [3.995, 5.65, 5.045], [3.995, 7.062, 7.063], [5.993, 8.475, 7.063], [5.993, 9.888, 5.045]]}, "structure_after_relaxing": {"cell_A": [[7.99, 0.0, 0.0], [0.0, 11.3, 0.0], [0.0, 0.0, 8.073]], "symbols": ["Al", "As", "In", "As", "Ga", "As", "Al", "As", "Ga", "As", "Ga", "As", "Ga", "As", "Al", "As", "Al", "As", "Al", "As", "Al", "As", "Al", "As", "Al", "As", "Ga", "As", "Ga", "As", "Al", "As"], "positions_A": [[-0.014, -0.025, 0.996], [-0.094, 1.324, 3.027], [1.997, 2.832, 3.026], [2.0, 4.317, 0.911], [-0.013, -0.025, 5.06], [-0.002, 1.406, 7.065], [1.994, 2.828, 7.062], [1.997, 4.315, 5.138], [-0.015, 5.679, 0.993], [-0.0, 7.059, 3.027], [1.996, 8.48, 3.031], [1.998, 9.882, 1.008], [-0.016, 5.68, 5.06], [-0.011, 7.086, 7.063], [1.997, 8.479, 7.064], [1.999, 9.882, 5.049], [4.008, -0.021, 0.995], [4.094, 1.325, 3.025], [5.996, 2.832, 3.029], [5.993, 4.233, 1.011], [4.008, -0.015, 5.057], [3.994, 1.408, 7.064], [5.994, 2.831, 7.064], [5.992, 4.235, 5.046], [4.014, 5.679, 0.994], [3.995, 7.059, 3.028], [5.993, 8.475, 3.031], [5.992, 9.858, 0.998], [4.01, 5.682, 5.061], [4.005, 7.085, 7.066], [5.993, 8.476, 7.064], [5.989, 9.86, 5.059]]}}, "second_layer": {"material": "Si0.09375Ge0.90625", "cell": "one special quasirandom structure of 32 atoms", "unstrained_a_by_Vegards_law_A": 5.63, "mean_strain_in_plane_percent": 0.36, "strain_along_growth_axis_percent": -0.21, "mean_tensile_stress_in_plane_GPa": 0.7, "mean_bond_lengths_A": {"Ge–Ge": 2.449, "Si–Ge": 2.413, "Si–Si": 2.373}, "band_gap_eV": {"HSE06": 0.825, "HSE06 with spin–orbit coupling": 0.749}, "HSE06_valleys_above_conduction_edge_eV": {"L": [0.02, 0.0, 0.06, 0.07], "Δ": [0.18, 0.18, 0.19], "Γ": [0.26], "X": [0.32, 0.34, 0.31]}, "splitting_of_top_two_valence_bands_from_its_parents_under_this_strain_eV": 0.029, "small_cells_own_highest_level_above_the_valence_edge_eV": 0.006, "structure_before_relaxing": {"cell_A": [[7.99, 0.0, 0.0], [0.0, 11.3, 0.0], [0.0, 0.0, 7.945]], "symbols": ["Si", "Si", "Ge", "Ge", "Ge", "Ge", "Si", "Ge", "Ge", "Ge", "Ge", "Ge", "Ge", "Ge", "Ge", "Ge", "Ge", "Ge", "Ge", "Ge", "Ge", "Ge", "Ge", "Ge", "Ge", "Ge", "Ge", "Ge", "Ge", "Ge", "Ge", "Ge"], "positions_A": [[0.0, 0.0, 0.993], [0.0, 1.412, 2.979], [1.998, 2.825, 2.979], [1.998, 4.238, 0.993], [0.0, 0.0, 4.966], [0.0, 1.412, 6.952], [1.998, 2.825, 6.952], [1.998, 4.238, 4.966], [0.0, 5.65, 0.993], [0.0, 7.062, 2.979], [1.998, 8.475, 2.979], [1.998, 9.888, 0.993], [0.0, 5.65, 4.966], [0.0, 7.062, 6.952], [1.998, 8.475, 6.952], [1.998, 9.888, 4.966], [3.995, 0.0, 0.993], [3.995, 1.412, 2.979], [5.993, 2.825, 2.979], [5.993, 4.238, 0.993], [3.995, 0.0, 4.966], [3.995, 1.412, 6.952], [5.993, 2.825, 6.952], [5.993, 4.238, 4.966], [3.995, 5.65, 0.993], [3.995, 7.062, 2.979], [5.993, 8.475, 2.979], [5.993, 9.888, 0.993], [3.995, 5.65, 4.966], [3.995, 7.062, 6.952], [5.993, 8.475, 6.952], [5.993, 9.888, 4.966]]}, "structure_after_relaxing": {"cell_A": [[7.99, 0.0, 0.0], [0.0, 11.3, 0.0], [0.0, 0.0, 7.946]], "symbols": ["Si", "Si", "Ge", "Ge", "Ge", "Ge", "Si", "Ge", "Ge", "Ge", "Ge", "Ge", "Ge", "Ge", "Ge", "Ge", "Ge", "Ge", "Ge", "Ge", "Ge", "Ge", "Ge", "Ge", "Ge", "Ge", "Ge", "Ge", "Ge", "Ge", "Ge", "Ge"], "positions_A": [[0.004, 0.025, 1.015], [0.001, 1.393, 2.954], [1.967, 2.795, 2.975], [1.994, 4.211, 0.97], [0.004, 0.026, 4.944], [0.027, 1.415, 6.98], [1.993, 2.818, 6.956], [1.989, 4.205, 4.988], [0.005, 5.642, 0.989], [0.005, 7.058, 2.98], [1.993, 8.479, 2.976], [1.966, 9.918, 0.998], [0.005, 5.641, 4.97], [-0.0, 7.065, 6.952], [1.988, 8.486, 6.957], [1.992, 9.895, 4.962], [3.99, 0.004, 0.99], [3.995, 1.415, 2.979], [6.024, 2.794, 2.975], [5.997, 4.234, 0.996], [3.99, 0.004, 4.97], [3.968, 1.437, 6.953], [5.997, 2.817, 6.956], [6.002, 4.227, 4.962], [3.991, 5.636, 0.993], [3.991, 7.064, 2.975], [5.997, 8.479, 2.976], [6.023, 9.924, 0.994], [3.991, 5.635, 4.966], [3.995, 7.071, 6.957], [6.002, 8.486, 6.957], [5.997, 9.902, 4.967]]}}, "superlattice_before_relaxing": {"cell_A": [[7.99, 0.0, 0.0], [0.0, 11.3, 0.0], [0.0, 0.0, 32.038]], "symbols": ["Al", "As", "In", "As", "Ga", "As", "Al", "As", "Ga", "As", "Ga", "As", "Ga", "As", "Al", "As", "Al", "As", "Al", "As", "Al", "As", "Al", "As", "Al", "As", "Ga", "As", "Ga", "As", "Al", "As", "Al", "As", "In", "As", "Ga", "As", "Al", "As", "Ga", "As", "Ga", "As", "Ga", "As", "Al", "As", "Al", "As", "Al", "As", "Al", "As", "Al", "As", "Al", "As", "Ga", "As", "Ga", "As", "Al", "As", "Si", "Si", "Ge", "Ge", "Ge", "Ge", "Si", "Ge", "Ge", "Ge", "Ge", "Ge", "Ge", "Ge", "Ge", "Ge", "Ge", "Ge", "Ge", "Ge", "Ge", "Ge", "Ge", "Ge", "Ge", "Ge", "Ge", "Ge", "Ge", "Ge", "Ge", "Ge", "Si", "Si", "Ge", "Ge", "Ge", "Ge", "Si", "Ge", "Ge", "Ge", "Ge", "Ge", "Ge", "Ge", "Ge", "Ge", "Ge", "Ge", "Ge", "Ge", "Ge", "Ge", "Ge", "Ge", "Ge", "Ge", "Ge", "Ge", "Ge", "Ge", "Ge", "Ge"], "positions_A": [[7.977, 11.275, 0.996], [7.896, 1.324, 3.027], [1.997, 2.832, 3.026], [2.0, 4.317, 0.911], [7.977, 11.275, 5.06], [7.989, 1.406, 7.065], [1.994, 2.828, 7.062], [1.997, 4.315, 5.138], [7.976, 5.679, 0.993], [7.99, 7.059, 3.027], [1.996, 8.48, 3.031], [1.998, 9.882, 1.008], [7.974, 5.68, 5.06], [7.98, 7.086, 7.063], [1.997, 8.479, 7.064], [1.999, 9.882, 5.049], [4.008, 11.279, 0.995], [4.094, 1.325, 3.025], [5.996, 2.832, 3.029], [5.993, 4.233, 1.011], [4.008, 11.285, 5.057], [3.994, 1.408, 7.064], [5.994, 2.831, 7.064], [5.992, 4.235, 5.046], [4.014, 5.679, 0.994], [3.995, 7.059, 3.028], [5.993, 8.475, 3.031], [5.992, 9.858, 0.998], [4.01, 5.682, 5.061], [4.005, 7.085, 7.066], [5.993, 8.476, 7.064], [5.989, 9.86, 5.059], [7.977, 11.275, 9.07], [7.896, 1.324, 11.1], [1.997, 2.832, 11.099], [2.0, 4.317, 8.985], [7.977, 11.275, 13.133], [7.989, 1.406, 15.139], [1.994, 2.828, 15.135], [1.997, 4.315, 13.211], [7.976, 5.679, 9.067], [7.99, 7.059, 11.101], [1.996, 8.48, 11.104], [1.998, 9.882, 9.081], [7.974, 5.68, 13.134], [7.98, 7.086, 15.137], [1.997, 8.479, 15.138], [1.999, 9.882, 13.122], [4.008, 11.279, 9.069], [4.094, 1.325, 11.099], [5.996, 2.832, 11.103], [5.993, 4.233, 9.084], [4.008, 11.285, 13.131], [3.994, 1.408, 15.137], [5.994, 2.831, 15.137], [5.992, 4.235, 13.119], [4.014, 5.679, 9.068], [3.995, 7.059, 11.102], [5.993, 8.475, 11.104], [5.992, 9.858, 9.071], [4.01, 5.682, 13.134], [4.005, 7.085, 15.139], [5.993, 8.476, 15.137], [5.989, 9.86, 13.132], [0.004, 0.025, 17.162], [0.001, 1.393, 19.101], [1.967, 2.795, 19.122], [1.994, 4.211, 17.117], [0.004, 0.026, 21.09], [0.027, 1.415, 23.126], [1.993, 2.818, 23.103], [1.989, 4.205, 21.135], [0.005, 5.642, 17.136], [0.005, 7.058, 19.126], [1.993, 8.479, 19.123], [1.966, 9.918, 17.145], [0.005, 5.641, 21.117], [7.99, 7.065, 23.099], [1.988, 8.486, 23.104], [1.992, 9.895, 21.109], [3.99, 0.004, 17.136], [3.995, 1.415, 19.126], [6.024, 2.794, 19.121], [5.997, 4.234, 17.143], [3.99, 0.004, 21.116], [3.968, 1.437, 23.1], [5.997, 2.817, 23.103], [6.002, 4.227, 21.108], [3.991, 5.636, 17.14], [3.991, 7.064, 19.122], [5.997, 8.479, 19.123], [6.023, 9.924, 17.14], [3.991, 5.635, 21.112], [3.995, 7.071, 23.103], [6.002, 8.486, 23.104], [5.997, 9.902, 21.113], [0.004, 0.025, 25.107], [0.001, 1.393, 27.047], [1.967, 2.795, 27.067], [1.994, 4.211, 25.062], [0.004, 0.026, 29.036], [0.027, 1.415, 31.072], [1.993, 2.818, 31.049], [1.989, 4.205, 29.081], [0.005, 5.642, 25.081], [0.005, 7.058, 27.072], [1.993, 8.479, 27.068], [1.966, 9.918, 25.09], [0.005, 5.641, 29.062], [7.99, 7.065, 31.045], [1.988, 8.486, 31.049], [1.992, 9.895, 29.055], [3.99, 0.004, 25.082], [3.995, 1.415, 27.071], [6.024, 2.794, 27.067], [5.997, 4.234, 25.089], [3.99, 0.004, 29.062], [3.968, 1.437, 31.045], [5.997, 2.817, 31.048], [6.002, 4.227, 29.054], [3.991, 5.636, 25.086], [3.991, 7.064, 27.068], [5.997, 8.479, 27.068], [6.023, 9.924, 25.086], [3.991, 5.635, 29.058], [3.995, 7.071, 31.049], [6.002, 8.486, 31.049], [5.997, 9.902, 29.059]]}, "superlattice_after_relaxing": {"cell_A": [[7.99, 0.0, 0.0], [0.0, 11.3, 0.0], [0.0, 0.0, 32.038]], "symbols": ["Al", "As", "In", "As", "Ga", "As", "Al", "As", "Ga", "As", "Ga", "As", "Ga", "As", "Al", "As", "Al", "As", "Al", "As", "Al", "As", "Al", "As", "Al", "As", "Ga", "As", "Ga", "As", "Al", "As", "Al", "As", "In", "As", "Ga", "As", "Al", "As", "Ga", "As", "Ga", "As", "Ga", "As", "Al", "As", "Al", "As", "Al", "As", "Al", "As", "Al", "As", "Al", "As", "Ga", "As", "Ga", "As", "Al", "As", "Si", "Si", "Ge", "Ge", "Ge", "Ge", "Si", "Ge", "Ge", "Ge", "Ge", "Ge", "Ge", "Ge", "Ge", "Ge", "Ge", "Ge", "Ge", "Ge", "Ge", "Ge", "Ge", "Ge", "Ge", "Ge", "Ge", "Ge", "Ge", "Ge", "Ge", "Ge", "Si", "Si", "Ge", "Ge", "Ge", "Ge", "Si", "Ge", "Ge", "Ge", "Ge", "Ge", "Ge", "Ge", "Ge", "Ge", "Ge", "Ge", "Ge", "Ge", "Ge", "Ge", "Ge", "Ge", "Ge", "Ge", "Ge", "Ge", "Ge", "Ge", "Ge", "Ge"], "positions_A": [[7.983, 11.238, 0.991], [7.896, 1.234, 3.054], [1.998, 2.743, 3.006], [1.994, 4.251, 0.881], [7.979, 11.191, 5.084], [7.99, 1.326, 7.085], [1.996, 2.746, 7.059], [1.998, 4.227, 5.127], [7.97, 5.656, 0.973], [7.994, 6.964, 3.054], [1.996, 8.383, 3.048], [2.0, 9.826, 1.052], [7.976, 5.597, 5.081], [7.982, 7.005, 7.078], [1.998, 8.398, 7.069], [2.002, 9.8, 5.058], [4.003, 11.244, 1.006], [4.097, 1.239, 3.064], [5.999, 2.739, 3.048], [6.0, 4.184, 1.055], [4.01, 11.199, 5.084], [3.996, 1.329, 7.079], [5.995, 2.747, 7.066], [5.995, 4.153, 5.055], [4.017, 5.632, 0.997], [3.992, 6.965, 3.058], [5.995, 8.378, 3.032], [5.991, 9.811, 1.017], [4.011, 5.597, 5.085], [4.006, 7.004, 7.084], [5.994, 8.393, 7.066], [5.99, 9.773, 5.059], [7.978, 11.198, 9.087], [7.897, 1.245, 11.123], [1.999, 2.755, 11.103], [2.001, 4.232, 8.982], [7.974, 11.174, 13.148], [7.987, 1.336, 15.149], [1.996, 2.776, 15.17], [1.997, 4.236, 13.22], [7.977, 5.595, 9.072], [7.992, 6.98, 11.098], [1.998, 8.398, 11.084], [1.999, 9.807, 9.074], [7.973, 5.599, 13.128], [7.984, 7.024, 15.123], [1.987, 8.449, 15.135], [2.002, 9.794, 13.09], [4.009, 11.2, 9.075], [4.096, 1.247, 11.102], [5.996, 2.751, 11.087], [5.994, 4.151, 9.076], [4.011, 11.186, 13.117], [3.996, 1.355, 15.09], [5.993, 2.783, 15.12], [5.993, 4.156, 13.088], [4.014, 5.593, 9.076], [3.994, 6.976, 11.105], [5.994, 8.39, 11.088], [5.993, 9.782, 9.065], [4.012, 5.606, 13.146], [4.0, 7.037, 15.145], [6.002, 8.447, 15.167], [5.987, 9.758, 13.114], [0.0, 0.066, 17.19], [0.001, 1.49, 19.087], [1.963, 2.892, 19.148], [1.991, 4.252, 17.127], [0.003, 0.112, 21.072], [0.028, 1.499, 23.111], [1.991, 2.902, 23.11], [1.988, 4.289, 21.153], [-0.0, 5.667, 17.175], [0.001, 7.161, 19.114], [1.992, 8.581, 19.111], [1.952, 9.957, 17.088], [0.004, 5.726, 21.101], [7.988, 7.15, 23.087], [1.987, 8.571, 23.105], [1.991, 9.981, 21.107], [3.993, 0.023, 17.168], [3.993, 1.516, 19.107], [6.026, 2.891, 19.116], [5.997, 4.255, 17.088], [3.989, 0.091, 21.097], [3.965, 1.522, 23.088], [5.997, 2.901, 23.105], [6.0, 4.31, 21.109], [3.994, 5.658, 17.185], [3.992, 7.167, 19.11], [5.996, 8.582, 19.126], [6.037, 9.963, 17.106], [3.989, 5.72, 21.097], [3.995, 7.156, 23.089], [6.0, 8.572, 23.106], [5.997, 9.99, 21.119], [0.003, 0.111, 25.091], [0.002, 1.477, 27.021], [1.964, 2.877, 27.056], [1.993, 4.296, 25.061], [0.008, 0.135, 29.015], [0.039, 1.466, 31.078], [1.996, 2.864, 30.988], [1.991, 4.289, 29.062], [0.004, 5.727, 25.073], [0.002, 7.143, 27.067], [1.992, 8.566, 27.082], [1.963, 10.002, 25.096], [0.007, 5.727, 29.056], [7.98, 7.106, 31.067], [2.0, 8.499, 31.015], [1.99, 9.996, 29.071], [3.99, 0.087, 25.072], [3.992, 1.498, 27.062], [6.024, 2.876, 27.077], [5.996, 4.317, 25.095], [3.987, 0.111, 29.067], [3.956, 1.47, 31.103], [5.994, 2.844, 31.023], [5.997, 4.32, 29.067], [3.99, 5.722, 25.073], [3.991, 7.151, 27.055], [5.996, 8.569, 27.077], [6.024, 10.01, 25.089], [3.986, 5.724, 29.039], [4.005, 7.094, 31.065], [5.99, 8.507, 30.979], [5.999, 10.017, 29.058]]}, "run_times": ["r²SCAN+rVV10 relaxation of a strained layer in VASP, 2 runs (32 atoms): 1,408 to 2,085 s each on 16 vCPUs (AMD EPYC, Intel Xeon).", "r²SCAN and HSE06 levels of a strained layer in VASP, 2 runs (32 atoms): 1,032 to 5,006 s each on 16 vCPUs (AMD EPYC, Intel Xeon).", "r²SCAN levels of a strained layer, without and with spin–orbit coupling, in VASP, 2 runs (32 atoms): 477 to 1,039 s each on 16 vCPUs (AMD EPYC).", "r²SCAN relaxation of the superlattice in VASP (128 atoms): 1,304 s on 60 vCPUs (Intel Xeon)."]}